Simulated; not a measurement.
{"material": "amorphous SiO₂/largely crystalline HfO₂ with an oxide layer of 50% Al and 50% B", "family": "dipole layers between amorphous silica and largely crystalline hafnia", "design": {"dopant": "Al", "codopant": "B", "share": 50}, "added_cations_1e14_per_cm2": {"Al": 3.63, "B": 3.63}, "method": "Learned potentials made this structure. NEP89 quenched the two films, and PET-MAD relaxed them, and then, with every mass set to 25 u, melted the middle of the stack at 5000 K, held it at 3200 K for 4.5 ps, cooled it to 1400 K in 9 ps and then to 100 K, and relaxed it. r²SCAN at 500 eV (PAW, Γ point, dipole correction) then relaxed it for up to 12 steps, towards 0.12 eV/Å. Atoms tagged 0 stayed where the potentials put them, and those tagged 2 moved as one body. The undoped stacks' and crystalline oxides' values were calculated beforehand in the DFT code, with the same PAW files. A threshold shift is the vacuum step of a blank, which is the same stack with a layer of HfO₂, less this stack's.", "check_against_measurements": "This method missed its check: for six elements, differences between mean shifts were 0.32 V off, where 0.25 was allowed and predicting no change gives 0.44. That supports a large change's direction, and not its size. The other quantities are unchecked. Measured with Al alone, in other stacks: +40 mV for each 10¹⁴/cm² (Suarez-Segovia et al., IEEE Electron Device Letters), and +0.12 V for 0.56 nm of its oxide (Zheng et al., IEEE Transactions on Electron Devices, 2022). No measured shift was compared for B.", "limits": "There is no silicon channel, gate metal or fixed charge, and the layer was put at the interface by hand. The potentials have no explicit long-range electrostatics. PET-MAD's energies favour large dipoles more than r²SCAN's do, so it probably exaggerates differences between layers. The slab's free faces can set its gap. The melt's height is fixed by an assumed volume for each oxide, which the added thickness mostly repeats.", "note": "This is one small glass. Its step scatters from glass to glass by 0.6 to 1.2 V, depending on the layer, so only the mean of many is a prediction. A state's shares are as the DFT code divides it among the atoms, and another division would give other shares.", "zero_of_the_shifts": "The blank only adds HfO₂ to HfO₂, which should shift nothing, yet its vacuum step lies 0.26 ± 0.05 V from that of the stack with no layer, for an unknown cause. So the zero of these shifts is unsure by about that much, and those from the blank were mostly more negative than the measured ones.", "threshold_shift_of_all_cells_V": {"mean": 0.003, "standard_error": 0.094, "cells": 128, "mean_from_the_stack_with_no_layer": 0.268}, "r2SCAN": {"vacuum_step_hafnia_less_silica_eV": 0.726, "slab_gap_eV": 2.963, "highest_filled_state_shares": {"Si": 0.0, "O": 0.93, "Hf": 0.04, "B": 0.01, "Al": 0.02}, "lowest_empty_state_shares": {"Si": 0.37, "O": 0.63, "Hf": 0.0, "B": 0.0, "Al": 0.0}, "threshold_shift_V": -2.199, "largest_force_left_eV_per_angstrom": 0.061, "dopants": {"Al": {"effective_coordination_number": 3.79, "oxygen_bond_angstrom": 1.759, "share_of_its_oxygens_on_Si": 0.38, "share_of_its_oxygens_on_Hf": 0.38}, "B": {"effective_coordination_number": 2.95, "oxygen_bond_angstrom": 1.368, "share_of_its_oxygens_on_Si": 0.36, "share_of_its_oxygens_on_Hf": 0.27}}, "Si_O_Si_bridges": 43, "oxygens_on_one_Si": 9, "O_O_bonds": 0}, "structure_from_the_learned_potentials": {"cell_angstrom": [10.5, 10.5, 29.0], "elements": "Si Si O O O O O Si O O Si O O O Si O O O Si O O Si Si O O O O Si O O O O Si O Si O Si O Si O O O O O Si O Si Si Si O O Si Si O O O O O O Si O O O O O Si O Si Si O Si O O O O Hf O Hf Hf Hf O O O O O O Hf Hf Hf O O O Hf Hf Hf O O O O O Hf O O O O Hf Hf O O Hf O Hf O O O Hf Hf O O O Hf Hf O O Hf O Hf Hf O Hf O Hf O O O O O O O O O O O O B O Al O O O B O Al O Al O B Al O B O O O O", "tags": "00011101010000001100100100011011000111101101111110000000010110110001011022212212211211211212211211212222111122221212121212111122212211111111222211111111111111111111", "positions_angstrom": [[7.484, 8.54, 6.401], [7.099, 0.85, 6.389], [1.597, 6.34, 6.058], [5.874, 0.264, 12.403], [5.482, 3.694, 11.841], [8.395, 10.087, 11.657], [4.735, 9.194, 9.067], [1.501, 7.843, 11.215], [6.748, 2.186, 5.523], [0.338, 0.643, 11.13], [2.865, 2.581, 6.526], [6.34, 3.605, 7.633], [8.898, 7.745, 6.447], [1.711, 3.65, 6.089], [1.023, 4.974, 6.7], [5.766, 0.5, 7.289], [4.512, 6.221, 11.798], [8.004, 4.532, 12.13], [5.43, 6.338, 6.164], [4.28, 2.982, 5.886], [7.5, 2.043, 11.47], [6.027, 9.98, 8.539], [9.657, 0.68, 8.219], [10.073, 3.028, 11.693], [5.428, 6.012, 7.779], [2.886, 7.628, 8.015], [1.308, 4.886, 8.302], [4.973, 4.949, 10.978], [1.502, 6.434, 10.402], [9.919, 5.189, 6.508], [6.64, 0.244, 9.807], [10.426, 5.575, 12.573], [6.574, 5.019, 8.416], [10.076, 2.051, 9.014], [5.82, 3.424, 6.092], [1.665, 2.898, 10.297], [7.046, 0.488, 11.362], [3.726, 5.271, 16.258], [0.843, 6.366, 13.662], [6.456, 7.503, 5.735], [3.968, 7.275, 14.654], [9.774, 5.005, 10.136], [7.07, 8.876, 7.949], [1.998, 7.295, 12.696], [6.955, 3.289, 12.362], [6.272, 5.105, 9.973], [9.545, 4.556, 11.716], [4.702, 6.58, 15.885], [9.79, 9.911, 10.879], [3.097, 2.569, 8.125], [2.08, 8.963, 5.929], [1.762, 10.338, 6.76], [2.645, 7.499, 6.411], [8.332, 1.097, 7.409], [2.472, 10.2, 8.203], [7.482, 9.965, 5.589], [10.321, 6.966, 8.459], [2.512, 8.785, 10.408], [4.007, 6.961, 5.721], [0.42, 5.845, 9.428], [1.539, 5.352, 14.628], [2.395, 1.121, 6.005], [9.493, 9.967, 9.276], [3.738, 4.486, 9.929], [0.201, 0.15, 7.089], [9.241, 6.435, 7.338], [7.943, 5.784, 8.029], [0.237, 2.138, 10.536], [3.154, 8.936, 8.937], [0.043, 8.531, 11.296], [2.63, 3.598, 9.272], [5.884, 4.93, 5.437], [5.632, 4.141, 21.547], [5.634, 7.642, 21.54], [8.16, 0.648, 21.741], [0.459, 7.676, 19.439], [8.157, 7.646, 21.738], [4.376, 0.641, 23.124], [5.435, 0.448, 19.518], [9.625, 4.144, 23.136], [2.906, 7.638, 21.731], [4.334, 9.159, 19.299], [6.877, 5.867, 19.892], [0.385, 0.654, 21.543], [1.926, 7.667, 17.985], [1.622, 5.826, 19.91], [4.377, 4.139, 23.13], [7.932, 2.369, 18.08], [2.82, 9.634, 18.029], [5.665, 2.393, 23.504], [9.23, 3.958, 17.918], [0.381, 4.142, 21.553], [9.626, 7.645, 23.125], [8.096, 5.669, 18.013], [0.132, 4.086, 19.379], [3.226, 2.387, 23.559], [1.55, 9.474, 19.914], [1.454, 2.441, 19.794], [0.417, 9.396, 23.487], [9.042, 0.679, 17.805], [1.794, 9.392, 22.02], [0.383, 7.64, 21.542], [2.91, 0.644, 21.734], [3.227, 9.389, 23.545], [9.69, 6.084, 19.208], [10.488, 0.557, 19.327], [5.507, 4.26, 19.495], [7.673, 2.378, 16.068], [8.476, 5.9, 23.558], [9.629, 0.645, 23.128], [5.636, 0.652, 21.545], [1.79, 2.392, 22.033], [3.795, 0.597, 13.504], [5.665, 9.392, 23.492], [3.85, 3.784, 18.567], [7.042, 5.894, 22.029], [2.481, 2.412, 17.917], [8.157, 4.145, 21.75], [1.472, 4.268, 17.826], [3.227, 5.894, 23.556], [5.705, 7.636, 19.297], [7.044, 9.396, 22.028], [9.422, 2.302, 19.683], [9.642, 9.117, 19.059], [8.168, 9.381, 17.334], [6.68, 4.186, 17.917], [4.374, 7.639, 23.119], [1.789, 5.889, 22.032], [8.478, 9.395, 23.556], [2.937, 5.784, 18.234], [0.416, 5.896, 23.504], [7.041, 2.395, 22.035], [3.696, 1.056, 18.797], [6.534, 2.374, 19.85], [6.774, 9.397, 19.919], [2.799, 2.585, 15.895], [6.195, 6.227, 15.379], [6.369, 0.762, 17.811], [7.295, 7.616, 18.003], [8.402, 5.808, 16.086], [8.478, 2.394, 23.563], [5.665, 5.893, 23.496], [0.417, 2.391, 23.507], [2.906, 4.14, 21.747], [9.353, 7.831, 14.988], [9.468, 8.534, 16.137], [3.904, 2.032, 14.464], [8.124, 7.422, 14.466], [6.945, 2.971, 13.913], [0.015, 7.56, 14.303], [7.543, 6.489, 15.292], [3.956, 10.098, 16.521], [2.812, 4.263, 15.096], [1.346, 0.606, 17.799], [3.954, 7.422, 12.955], [5.503, 1.71, 15.311], [4.615, 10.272, 12.817], [5.579, 0.18, 16.283], [4.367, 6.034, 19.626], [6.752, 2.379, 15.126], [4.623, 7.209, 17.397], [4.321, 9.005, 12.475], [6.845, 9.594, 15.924], [3.671, 3.596, 13.775]]}, "structure_after_r2SCAN": {"cell_angstrom": [10.5, 10.5, 29.0], "elements": "Si Si O O O O O Si O O Si O O O Si O O O Si O O Si Si O O O O Si O O O O Si O Si O Si O Si O O O O O Si O Si Si Si O O Si Si O O O O O O Si O O O O O Si O Si Si O Si O O O O Hf O Hf Hf Hf O O O O O O Hf Hf Hf O O O Hf Hf Hf O O O O O Hf O O O O Hf Hf O O Hf O Hf O O O Hf Hf O O O Hf Hf O O Hf O Hf Hf O Hf O Hf O O O O O O O O O O O O B O Al O O O B O Al O Al O B Al O B O O O O", "tags": "00011101010000001100100100011011000111101101111110000000010110110001011022212212211211211212211211212222111122221212121212111122212211111111222211111111111111111111", "positions_angstrom": [[7.484, 8.54, 6.401], [7.099, 0.85, 6.389], [1.597, 6.34, 6.058], [5.903, 0.17, 12.381], [5.579, 3.564, 11.804], [8.407, 9.964, 11.615], [4.735, 9.194, 9.067], [1.554, 7.793, 11.238], [6.748, 2.186, 5.523], [0.338, 0.603, 11.12], [2.865, 2.581, 6.526], [6.34, 3.605, 7.633], [8.898, 7.745, 6.447], [1.711, 3.65, 6.089], [1.023, 4.974, 6.7], [5.766, 0.5, 7.289], [4.56, 6.083, 11.846], [8.04, 4.454, 12.168], [5.43, 6.338, 6.164], [4.28, 2.982, 5.886], [7.588, 1.94, 11.519], [6.027, 9.98, 8.539], [9.657, 0.68, 8.219], [10.113, 3.011, 11.686], [5.428, 6.012, 7.779], [2.886, 7.628, 8.015], [1.308, 4.886, 8.302], [5.046, 4.844, 11.011], [1.536, 6.409, 10.38], [9.919, 5.189, 6.508], [6.659, 0.242, 9.795], [10.472, 5.547, 12.572], [6.574, 5.019, 8.416], [10.076, 2.051, 9.014], [5.82, 3.424, 6.092], [1.694, 2.828, 10.304], [7.086, 0.407, 11.363], [3.861, 5.043, 16.184], [0.974, 6.218, 13.675], [6.456, 7.503, 5.735], [4.048, 7.125, 14.68], [9.782, 5.006, 10.153], [7.07, 8.876, 7.949], [2.073, 7.214, 12.693], [7.026, 3.181, 12.416], [6.304, 5.081, 9.973], [9.573, 4.533, 11.736], [4.831, 6.367, 15.854], [9.819, 9.85, 10.864], [3.097, 2.569, 8.125], [2.08, 8.963, 5.929], [1.762, 10.338, 6.76], [2.645, 7.499, 6.411], [8.332, 1.097, 7.409], [2.472, 10.2, 8.203], [7.482, 9.965, 5.589], [10.321, 6.966, 8.459], [2.538, 8.755, 10.412], [4.007, 6.961, 5.721], [0.425, 5.839, 9.43], [1.726, 5.101, 14.465], [2.395, 1.121, 6.005], [9.522, 9.946, 9.256], [3.8, 4.408, 9.953], [0.201, 0.15, 7.089], [9.241, 6.435, 7.338], [7.943, 5.784, 8.029], [0.246, 2.102, 10.541], [3.154, 8.936, 8.937], [0.093, 8.483, 11.285], [2.673, 3.543, 9.319], [5.884, 4.93, 5.437], [5.843, 3.831, 21.528], [5.846, 7.332, 21.522], [8.371, 0.338, 21.722], [0.646, 7.386, 19.426], [8.368, 7.336, 21.719], [4.587, 0.331, 23.106], [5.65, 0.147, 19.51], [9.837, 3.834, 23.118], [3.117, 7.328, 21.713], [4.545, 8.865, 19.292], [7.083, 5.542, 19.867], [0.596, 0.344, 21.524], [2.118, 7.368, 17.972], [1.827, 5.525, 19.887], [4.588, 3.829, 23.111], [8.158, 2.076, 18.068], [3.025, 9.323, 18.027], [5.877, 2.083, 23.485], [9.431, 3.668, 17.888], [0.592, 3.831, 21.534], [9.837, 7.334, 23.106], [8.278, 5.366, 17.998], [0.335, 3.803, 19.362], [3.437, 2.077, 23.54], [1.768, 9.176, 19.889], [1.671, 2.15, 19.768], [0.628, 9.086, 23.468], [9.258, 0.388, 17.803], [2.005, 9.082, 22.001], [0.595, 7.33, 21.524], [3.121, 0.334, 21.715], [3.438, 9.079, 23.526], [9.896, 5.795, 19.166], [10.705, 0.261, 19.319], [5.711, 3.946, 19.477], [7.847, 2.073, 16.032], [8.687, 5.589, 23.539], [9.84, 0.335, 23.109], [5.848, 0.341, 21.526], [2.001, 2.081, 22.014], [3.842, 0.33, 13.535], [5.876, 9.082, 23.473], [4.066, 3.499, 18.508], [7.253, 5.584, 22.011], [2.689, 2.112, 17.92], [8.368, 3.835, 21.731], [1.666, 3.974, 17.807], [3.438, 5.584, 23.537], [5.891, 7.325, 19.297], [7.256, 9.086, 22.01], [9.636, 2.018, 19.666], [9.831, 8.837, 19.103], [8.257, 9.126, 17.439], [6.876, 3.87, 17.896], [4.586, 7.329, 23.101], [2.001, 5.579, 22.013], [8.69, 9.085, 23.537], [3.126, 5.486, 18.224], [0.627, 5.586, 23.485], [7.253, 2.085, 22.016], [3.921, 0.768, 18.791], [6.75, 2.059, 19.816], [7.001, 9.097, 19.865], [2.947, 2.341, 15.88], [6.304, 6.055, 15.267], [6.607, 0.41, 17.79], [7.458, 7.291, 18.002], [8.471, 5.505, 16.052], [8.689, 2.084, 23.545], [5.876, 5.583, 23.478], [0.629, 2.081, 23.488], [3.117, 3.83, 21.728], [9.508, 7.612, 15.086], [9.584, 8.262, 16.259], [4.036, 1.756, 14.503], [8.32, 7.193, 14.49], [6.995, 2.85, 13.958], [0.212, 7.373, 14.441], [7.668, 6.257, 15.267], [4.142, 9.836, 16.514], [2.964, 4.004, 15.045], [1.564, 0.305, 17.79], [4.02, 7.288, 12.992], [5.664, 1.413, 15.298], [4.686, 10.085, 12.804], [5.771, -0.124, 16.266], [4.571, 5.721, 19.602], [6.889, 2.133, 15.134], [4.79, 6.942, 17.383], [4.467, 8.816, 12.41], [7.014, 9.258, 15.923], [3.839, 3.296, 13.756]]}, "run_times": ["melt and quench of 2 cells with the learned potential PET-MAD, 64 runs (164 atoms): 2,103 to 6,297 s each on 4 vCPUs (AMD EPYC, Intel Xeon).", "r²SCAN relaxation, 128 runs (164 atoms): 118 to 925 s each on 16 vCPUs (AMD EPYC, Intel Xeon).", "HSE06 single point, 4 runs (164 atoms): 369 to 558 s each on 16 vCPUs (AMD EPYC)."]}